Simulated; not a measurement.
{"formula": "ScAlCr2S6", "space_group": "R3", "property": "effective masses", "method": {"name": "r²SCAN without spin–orbit coupling or phonons, as the bare bands' conductivity masses, averaged over each edge's carriers at 300 K", "program": "The DFT code and BoltzTraP2 26.3.1", "known_error": "We have no test on magnets, whose masses depend strongly on the functional."}, "notes": ["A carrier's mass is the harmonic mean over directions.", "The distance to the next band is the least at one k-point, among the states within 0.1 eV of the edge.", "A density-of-states mass is that of one band with both spins which would hold as many carriers.", "The moments are held in their order, which a real crystal may have lost at 300 K. Another order, even of nearly the same energy, can halve or double a heavy mass.", "Coordinates of k are in the reciprocal axes of the conventional cell.", "The remaining notes are on the crystal's structure and ground state.", "r²SCAN can choose the wrong magnetic order, or give one to a crystal that really has none."], "caution": "The crystal's structure or ground state is in some doubt; see the notes after the results.", "values": {"electron_mass_mₑ": 1.0, "electron_masses_by_direction_mₑ": {"in the ab plane": 0.95, "along c": 1.2}, "electron_density_of_states_mass_mₑ": 1.5, "effective_density_of_conduction_states_at_300_K_per_cm3": 4.8e+19, "conduction_bottom_at": "zone-boundary point k = (0, 0.5, 1)", "distance_to_the_next_conduction_band_of_its_spin_eV": 0.45, "distance_to_the_conduction_bottom_of_the_other_spin_eV": 0.53, "hole_mass_mₑ": 1.6, "hole_masses_by_direction_mₑ": {"in the ab plane": 3.0, "along c": 0.82}, "hole_density_of_states_mass_mₑ": 0.99, "effective_density_of_valence_states_at_300_K_per_cm3": 2.5e+19, "valence_top_at": "Γ", "distance_to_the_next_valence_band_of_its_spin_eV": 0.09, "distance_to_the_valence_top_of_the_other_spin_eV": 0.16}, "structure": {"cell": {"a": 6.132, "c": 16.691}, "sites": [["Sc", "3a", 0, 0, 0], ["Al", "3a", 0, 0, 0.4987], ["Cr", "3a", 0, 0, 0.3075], ["Cr", "3a", 0, 0, 0.8091], ["S", "9b", 0.003, 0.3189, 0.8997], ["S", "9b", 0.0173, 0.7076, 0.4049]], "relaxed_in": "r²SCAN", "starting_structure": "a calculated one from the Alexandria database"}, "ground_state": {"method": "r²SCAN", "program": "dft", "energy_above_hull_meV_per_atom": 68, "magnetic_order": "ferromagnetic"}, "notes_on_the_results": {"notes": ["The remaining notes are on the crystal's structure and ground state.", "Without a U, the gap in r²SCAN of a compound with moments on an open d shell can be several times too narrow."]}, "run_times": {"this_property": ["r²SCAN single point with band energies, 5 runs (10 atoms, 256 k-points, spin-polarised): from 9 s (bands at 60 k-points) to 39 s (bands at 258 k-points) on 16 vCPUs (AMD EPYC), summing to 2.5 min.", "BoltzTraP2, band interpolation and Boltzmann transport (10 atoms, 8 bands, 577 irreducible k-points): 9 s on 4 vCPUs (AMD EPYC).", "Together these used 41 vCPU-minutes."]}}